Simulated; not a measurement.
{"formula": "Ca5Sn2P6", "space_group": "Pbam", "property": "orbital make-up of the electronic states", "method": {"name": "r²SCAN, with Löwdin's projections of the states", "program": "our DFT code", "known_error": "In our tests on 61 crystals, our DFT code and VASP agreed within 0.05 eV on a centre and 1 point on a share nine times in ten, but another choice of orbitals often changes a share by 10 to 60% of itself, and typically moves a centre by 0.1 eV, or by 0.3 for an early metal's d and 0.7 for a metal's p."}, "notes": ["Our DFT code projects the states on free atoms' orbitals, made orthogonal by Löwdin's method, and our own script averages over energy, so counts and shares are approximate.", "A shell's centre is the mean energy of the middle 80% of its filled states, over all its element's atoms, and its marks are the means around their 10% and 90% points. Its count includes its share of the bonds, so a formally empty shell has one too.", "Energies are from the valence-band top, and states are counted down to −17 eV. A shell may have gaps between its marks, so its centre is a mean and needn't be a level. Weight in a distant band can pull a mark far out, and the centre too.", "The shares of the highest filled and the lowest empty state are means over any states that are degenerate with them. Those within 0.3 eV can differ, since a flatter band nearby can outweigh that state.", "The rest of the states lies in shells that aren't named, such as most elements' outer s, or in no orbital, as between the atoms. Most metals' empty p shells aren't projected on, so their neighbours' counts and shares take in part of that weight.", "The empty d shell of Ca is projected on for the shares, and not for the counts.", "The d shell of Ca is wide enough to take in part of the neighbours' states, so its weight in the filled states can be too high.", "These states are calculated without spin–orbit coupling, which would split Sn 5p."], "structure": {"cell": {"a": 11.554, "b": 13.368, "c": 4.018}, "sites": [["Ca", "2a", 0, 0, 0], ["Ca", "4g", 0.1196, 0.2385, 0], ["Ca", "4g", 0.125, 0.57, 0], ["Sn", "4h", 0.2162, 0.8946, 0.5], ["P", "4g", 0.1305, 0.803, 0], ["P", "4h", 0.0694, 0.3871, 0.5], ["P", "4h", 0.1699, 0.0786, 0.5]], "relaxed_in": "r²SCAN", "starting_structure": "a calculated one from the Open Quantum Materials Database"}, "values": {"filled_shells": {"Sn 5s": {"electrons_per_atom": 1.2, "centre_eV": -8.68, "lower_mark_eV": -11.9, "upper_mark_eV": -5.7}, "Sn 5p": {"electrons_per_atom": 2.4, "centre_eV": null, "lower_mark_eV": null, "upper_mark_eV": -2.4}, "P 3p": {"electrons_per_atom": 4.4, "centre_eV": -2.15, "lower_mark_eV": -4.5, "upper_mark_eV": -0.7}}, "shares_within_0.3_eV_of_the_valence_band_top_percent": {"P 3p": 84, "Ca 3d": 10, "Sn 5p": 1, "the rest": 5}, "shares_within_0.3_eV_of_the_conduction_band_bottom_percent": {"Ca 3d": 33, "P 3p": 22, "Sn 5s": 16, "Sn 5p": 13, "the rest": 15}, "shares_of_the_highest_filled_state_percent": {"P 3p": 87, "Ca 3d": 8, "the rest": 5}, "shares_of_the_lowest_empty_state_percent": {"Ca 3d": 34, "P 3p": 22, "Sn 5s": 17, "Sn 5p": 9, "the rest": 17}}, "ground_state": {"method": "r²SCAN", "program": "our DFT code", "energy_above_hull_meV_per_atom": 2, "magnetic_order": "none"}, "notes_on_the_results": {"notes": ["Part of Sn 5p lies far down, among the s bands, which pull its lower mark down to −10.2 eV, and can pull its centre too, which comes out at −5.03 eV, so neither is given as a value.", "The remaining notes are on the crystal's structure and ground state.", "At its size, the gap in r²SCAN is typically 20 to 40% too narrow, by our tests, and can be under half the real one."]}, "run_times": {"this_property": ["Our DFT code, r²SCAN single point with density of states, 2 runs (26 atoms, 63 k-points, 350-point k-mesh for the density of states): 64 to 81 s each on 16 vCPUs (AMD EPYC).", "Of these, the runs added for the analysis of the shells (methods run: r²SCAN) used 17 vCPU-minutes.", "Of these, the runs added for the analysis of the band edges (methods run: r²SCAN) used 22 vCPU-minutes.", "A calculation may also rest on runs that weren't added for it."]}}